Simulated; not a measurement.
{"formula": "Cd2Zn2TeSe3", "space_group": "C2", "property": "surface energy and band edges", "of": {"face": "(1 0 1)", "termination": "ZnSe, with Cd2TeSe at 0.10 Å beneath it as cut"}, "method": {"name": "r²SCAN+rVV10 on a slab, with HSE06 for the band edges that are marked so", "program": "dft", "known_error": "In our tests on ten faces, ionisation energies were on average 0.4 eV off in HSE06 and 0.8 in r²SCAN, and up to 1.1 and 1.7 too low (MgO), and seven faces' affinities 0.3 and 0.4 eV off on average, and up to 0.9 and 1.2; the surface energy is untested."}, "notes": ["The cut breaks 4.0 Cd–Se (2.64 to 2.66 Å), 2.0 Zn–Se (2.46 Å) and 2.0 Zn–Te (2.61 Å) bonds per nm², for the two new faces together.", "The slab is bare and stoichiometric. A learned potential (PET-OMat) chose its cut and starting positions, from which r²SCAN+rVV10 relaxed it, with its middle held. A reconstruction may have been missed.", "The remaining notes are on the crystal's structure and ground state.", "The gap in r²SCAN+rVV10 is typically 20 to 30% too narrow, by our tests.", "With spin–orbit coupling a gap in r²SCAN+rVV10 is usually too narrow, so it needn't be nearer the real one than the gap without."], "values": {"surface_energy_J_per_m2": 0.47, "ionisation_energy_eV": 5.79, "electron_affinity_eV": 4.52, "ionisation_energy_hse06_eV": 6.07, "electron_affinity_hse06_eV": 4.29, "gap_at_face_eV": 1.27, "tensile_surface_stress_averaged_over_directions_N_per_m": 0.3, "outer_atoms_move_out_from_slab_middle_A": {"Zn": -0.53, "Se": 0.13}}, "structure": {"cell": {"a": 13.194, "b": 6.001, "c": 6.009, "beta": 116.52}, "sites": [["Cd", "4c", 0.1294, 0, 0.869], ["Zn", "4c", 0.1299, 0.5229, 0.3917], ["Te", "2a", 0, 0.2897, 0], ["Se", "2b", 0, 0.7364, 0.5], ["Se", "4c", 0.2499, 0.2645, 0.7224]], "relaxed_in": "r²SCAN+rVV10", "starting_structure": "a calculated one from the Open Quantum Materials Database", "slab": {"atoms": 64, "thickness_A": 16.9, "surface_cell": {"a": 6.0, "b": 16.76, "gamma": 90.0}}}, "ground_state": {"method": "r²SCAN+rVV10", "program": "dft", "energy_above_hull_meV_per_atom": 25, "magnetic_order": "none"}, "notes_on_the_results": {"notes": ["The values leave out spin–orbit coupling, which takes the crystal's gap from 1.27 to 1.13 eV, and can move both band edges."]}, "run_times": {"this_property": ["The learned potential PET-OMat, first guess at the structure, which DFT may not use (8 atoms): 9 s on 4 vCPUs (AMD EPYC).", "The learned potential PET-OMat, screening and relaxations of candidate slabs, 3 runs (at most 128 atoms): from 69 s (1 face) to 4.3 min (15 faces) on 16 vCPUs (AMD EPYC), summing to 6.7 min.", "r²SCAN+rVV10 relaxation in a fixed cell, 8 runs (cell with vacuum): from 24 s (24 atoms, 9 k-points, 4 steps) to 61 s (40 atoms, 9 k-points, 6 steps) on 16 vCPUs (AMD EPYC), summing to 5.1 min.", "r²SCAN+rVV10 single point, 10 runs (cell with vacuum): from 16 s (24 atoms, 9 k-points) to 73 s (64 atoms, 8 k-points) on 16 vCPUs (AMD EPYC), summing to 5.9 min.", "r²SCAN+rVV10 single point, 7 runs: from 11 s (8 atoms, 96 k-points) to 40 s (40 atoms, 2 k-points, cell with vacuum) on 4 vCPUs (AMD EPYC), summing to 2.9 min.", "r²SCAN+rVV10 single point with band energies, 4 runs (cell with vacuum): from 62 s (40 atoms, 9 k-points, bands at 20 k-points) to 2.6 min (64 atoms, 8 k-points, bands at 14 k-points) on 16 vCPUs (AMD EPYC), summing to 7.3 min.", "r²SCAN+rVV10 single point with band energies, 2 runs (8 atoms, bands at 1 k-point): 8 s (32 k-points) and 11 s (75 k-points) on 4 vCPUs (AMD EPYC).", "HSE06 single point (8 atoms, 75 k-points): 14 s on 16 vCPUs (AMD EPYC).", "HSE06 single point, 4 runs (cell with vacuum): from 43 s (24 atoms, 4 k-points) to 3.2 min (40 atoms, 2 k-points) on 16 vCPUs (AMD EPYC), summing to 5.8 min.", "Together these used 8.5 vCPU-hours.", "These runs were for 4 cuts of its faces together."]}}